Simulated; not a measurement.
{"material": "amorphous ScTaO₄ on 4H-SiC", "family": "amorphous insulators on GaN and silicon carbide", "design": {"channel": "4H-SiC", "host": "Sc", "guest": "Ta", "share": 0.5, "nitrogen": 0}, "what": "one periodic stack of amorphous ScTaO₄ and 4H-SiC(0001), with two interfaces", "formula": "Sc16Ta16C120H24O76Si120", "method": "Quenched from the melt with the learned potential PET-MAD, and partly relaxed in r²SCAN with the channel's inner planes held. The barriers use this stack's line-up, HSE06 edges for the channel, and dielectric-dependent PBE0 edges for the vibrating glass. The channel is two mirrored halves, whose backs are capped with hydrogen and face each other across a gap.", "check_against_measurements": {"summary": "Barriers for holes were compared with 18 photoemission values from three groups, mostly of simple oxides on GaN. A change of insulator within one group's values was 0.63 eV off, against 1.03 eV for predicting no change, but among the metal oxides alone it was hardly better than predicting no change. Barriers for electrons failed the same check (1.6 eV off, no better than no change), and oxynitrides, the interface's own dipole and the other properties are unchecked.", "properties": {"barrier for holes": {"bar": "missed, with an error in a change of 0.63 eV, where 0.5 was allowed and predicting no change gives 1.03", "least_change_taken_as_resolved": "0.65 eV"}}, "failed": {"barrier for electrons": "an error in a change of 1.63 eV, against a bar of 0.50 and 1.60 for predicting no change"}}, "known_limit": "Against 12 measured cases on GaN and SiC, ten of this method's conduction edges were within about 0.8 eV, as often high as low. MgO's was about 3 eV too low, and that of an oxide of Al and Ti 1.5 eV too high. So a change in the barrier for electrons between insulators was no better than predicting none.", "caveats": ["By our own rule, a cell is partly crystallised if its cations' strongest Bragg peak is over half a perfect crystal's. Glassy ones have 0.15 to 0.4 of it, and some lie between.", "The hybrid's gaps of these glasses can miss those of real films by about 2 eV either way. Silica's is 9.9 eV against a measured 8.9 (Afanas'ev and Stesmans, 2000), and MgO's barriers on GaN are 2.3 eV for holes and 0.1 for electrons, against a measured 1.2 and 2.8 (Supardan and colleagues, 2019)."], "quench_ps": 13.8, "partly_crystallised": false, "strongest_bragg_peak_of_the_cations": 0.341, "barriers_ev": {"electrons": 0.098, "holes": 2.502}, "r2scan_gap_at_one_k_point_ev": 2.237, "largest_force_left_ev_angstrom": 0.111, "structure_from_learned_potential": {"lattice_angstrom": [[9.228, 5.328, 0.0], [-9.228, 5.328, 0.0], [0.0, 0.0, 43.456]], "sites_fractional": [["Si", 0.0012, 0.5043, 0.6307], ["Si", 0.1682, 0.8361, 0.6302], ["Si", 0.9988, 0.0025, 0.6298], ["Si", 0.1661, 0.3335, 0.6301], ["Si", 0.3279, 0.6648, 0.6318], ["Si", 0.3312, 0.1679, 0.6311], ["Si", 0.4994, 0.4999, 0.6309], ["Si", 0.6646, 0.831, 0.6306], ["Si", 0.5023, 0.0034, 0.6313], ["Si", 0.6727, 0.338, 0.6315], ["Si", 0.8333, 0.6688, 0.6293], ["Si", 0.8327, 0.1686, 0.6307], ["C", 0.1664, 0.669, 0.6159], ["C", 0.3343, 0.0027, 0.6163], ["C", 0.1658, 0.1675, 0.6157], ["C", 0.3323, 0.5005, 0.6167], ["C", 0.4978, 0.8323, 0.6174], ["C", 0.5011, 0.3331, 0.6174], ["C", 0.6658, 0.6664, 0.6156], ["C", 0.8314, 0.9999, 0.6161], ["C", 0.6677, 0.1696, 0.6162], ["C", 0.8355, 0.5034, 0.6156], ["C", 0.001, 0.8365, 0.6161], ["C", 0.0006, 0.3362, 0.6167], ["Si", 0.1667, 0.667, 0.5727], ["Si", 0.3337, 0.0007, 0.5729], ["Si", 0.1666, 0.1667, 0.5725], ["Si", 0.3331, 0.5002, 0.573], ["Si", 0.4993, 0.8329, 0.5733], ["Si", 0.5003, 0.3329, 0.5733], ["Si", 0.6663, 0.6666, 0.5725], ["Si", 0.8328, 0.9997, 0.5727], ["Si", 0.6666, 0.1673, 0.573], ["Si", 0.8336, 0.5003, 0.5726], ["Si", 0.0002, 0.834, 0.5726], ["Si", 0.0001, 0.3339, 0.5729], ["C", 0.1667, 0.5, 0.5583], ["C", 0.3333, 0.8333, 0.5583], ["C", 0.1667, 1.0, 0.5583], ["C", 0.3333, 0.3333, 0.5583], ["C", 0.5, 0.6667, 0.5583], ["C", 0.5, 0.1667, 0.5583], ["C", 0.6667, 0.5, 0.5583], ["C", 0.8333, 0.8333, 0.5583], ["C", 0.6667, 1.0, 0.5583], ["C", 0.8333, 0.3333, 0.5583], ["C", 0.0, 0.6667, 0.5583], ["C", 0.0, 0.1667, 0.5583], ["Si", 0.1667, 0.5, 0.5147], ["Si", 0.3333, 0.8333, 0.5147], ["Si", 0.1667, 1.0, 0.5147], ["Si", 0.3333, 0.3333, 0.5147], ["Si", 0.5, 0.6667, 0.5147], ["Si", 0.5, 0.1667, 0.5147], ["Si", 0.6667, 0.5, 0.5147], ["Si", 0.8333, 0.8333, 0.5147], ["Si", 0.6667, 1.0, 0.5147], ["Si", 0.8333, 0.3333, 0.5147], ["Si", 0.0, 0.6667, 0.5147], ["Si", 0.0, 0.1667, 0.5147], ["C", 0.1667, 0.6667, 0.5002], ["C", 0.3333, 0.0, 0.5002], ["C", 0.1667, 0.1667, 0.5002], ["C", 0.3333, 0.5, 0.5002], ["C", 0.5, 0.8333, 0.5002], ["C", 0.5, 0.3333, 0.5002], ["C", 0.6667, 0.6667, 0.5002], ["C", 0.8333, 0.0, 0.5002], ["C", 0.6667, 0.1667, 0.5002], ["C", 0.8333, 0.5, 0.5002], ["C", 0.0, 0.8333, 0.5002], ["C", 0.0, 0.3333, 0.5002], ["Si", 0.1667, 0.6667, 0.4568], ["Si", 0.3333, 0.0, 0.4568], ["Si", 0.1667, 0.1667, 0.4568], ["Si", 0.3333, 0.5, 0.4568], ["Si", 0.5, 0.8333, 0.4568], ["Si", 0.5, 0.3333, 0.4568], ["Si", 0.6667, 0.6667, 0.4568], ["Si", 0.8333, 0.0, 0.4568], ["Si", 0.6667, 0.1667, 0.4568], ["Si", 0.8333, 0.5, 0.4568], ["Si", 0.0, 0.8333, 0.4568], ["Si", 0.0, 0.3333, 0.4568], ["C", 1.0, 0.5, 0.4424], ["C", 0.1667, 0.8333, 0.4424], ["C", 0.0, 0.0, 0.4424], ["C", 0.1667, 0.3333, 0.4424], ["C", 0.3333, 0.6667, 0.4424], ["C", 0.3333, 0.1667, 0.4424], ["C", 0.5, 0.5, 0.4424], ["C", 0.6667, 0.8333, 0.4424], ["C", 0.5, 1.0, 0.4424], ["C", 0.6667, 0.3333, 0.4424], ["C", 0.8333, 0.6667, 0.4424], ["C", 0.8333, 0.1667, 0.4424], ["Si", 1.0, 0.5, 0.3989], ["Si", 0.1667, 0.8333, 0.3989], ["Si", 0.0, 0.0, 0.3989], ["Si", 0.1667, 0.3333, 0.3989], ["Si", 0.3333, 0.6667, 0.3989], ["Si", 0.3333, 0.1667, 0.3989], ["Si", 0.5, 0.5, 0.3989], ["Si", 0.6667, 0.8333, 0.3989], ["Si", 0.5, 1.0, 0.3989], ["Si", 0.6667, 0.3333, 0.3989], ["Si", 0.8333, 0.6667, 0.3989], ["Si", 0.8333, 0.1667, 0.3989], ["C", 0.1667, 0.6667, 0.3843], ["C", 0.3333, 0.0, 0.3843], ["C", 0.1667, 0.1667, 0.3843], ["C", 0.3333, 0.5, 0.3843], ["C", 0.5, 0.8333, 0.3843], ["C", 0.5, 0.3333, 0.3843], ["C", 0.6667, 0.6667, 0.3843], ["C", 0.8333, 0.0, 0.3843], ["C", 0.6667, 0.1667, 0.3843], ["C", 0.8333, 0.5, 0.3843], ["C", 0.0, 0.8333, 0.3843], ["C", 0.0, 0.3333, 0.3843], ["H", 0.1667, 0.6667, 0.3597], ["H", 0.3333, 0.0, 0.3597], ["H", 0.1667, 0.1667, 0.3597], ["H", 0.3333, 0.5, 0.3597], ["H", 0.5, 0.8333, 0.3597], ["H", 0.5, 0.3333, 0.3597], ["H", 0.6667, 0.6667, 0.3597], ["H", 0.8333, 0.0, 0.3597], ["H", 0.6667, 0.1667, 0.3597], ["H", 0.8333, 0.5, 0.3597], ["H", 0.0, 0.8333, 0.3597], ["H", 0.0, 0.3333, 0.3597], ["Si", 0.9982, 0.5013, 0.0007], ["Si", 0.1609, 0.8311, 0.9991], ["Si", 0.9963, 0.0023, 0.9996], ["Si", 0.1621, 0.3324, 0.9996], ["Si", 0.3319, 0.6687, 0.001], ["Si", 0.3318, 0.1704, 0.9976], ["Si", 0.4952, 0.4977, 0.9992], ["Si", 0.6598, 0.8308, 0.9987], ["Si", 0.5005, 0.0016, 0.0003], ["Si", 0.6638, 0.3341, 0.9996], ["Si", 0.8305, 0.6675, 0.9993], ["Si", 0.8308, 0.1668, 0.0009], ["C", 0.165, 0.6686, 0.015], ["C", 0.3301, 0.0003, 0.0124], ["C", 0.164, 0.1671, 0.0139], ["C", 0.3295, 0.4988, 0.014], ["C", 0.4982, 0.8341, 0.015], ["C", 0.4976, 0.3337, 0.0142], ["C", 0.6633, 0.6658, 0.0135], ["C", 0.8282, 0.9978, 0.014], ["C", 0.6657, 0.1684, 0.0149], ["C", 0.831, 0.5019, 0.014], ["C", 0.9965, 0.8347, 0.0136], ["C", 0.9975, 0.3331, 0.0148], ["Si", 0.1666, 0.6674, 0.058], ["Si", 0.3325, 0.0001, 0.057], ["Si", 0.1665, 0.1669, 0.0575], ["Si", 0.3325, 0.4993, 0.0577], ["Si", 0.5, 0.8336, 0.058], ["Si", 0.4995, 0.3333, 0.0575], ["Si", 0.6661, 0.6664, 0.0574], ["Si", 0.8322, 0.9993, 0.0577], ["Si", 0.6666, 0.1671, 0.058], ["Si", 0.8326, 0.5004, 0.0577], ["Si", 0.9995, 0.8336, 0.0575], ["Si", 0.9998, 0.3333, 0.058], ["C", 0.1667, 0.5, 0.0723], ["C", 0.3333, 0.8333, 0.0723], ["C", 0.1667, 1.0, 0.0723], ["C", 0.3333, 0.3333, 0.0723], ["C", 0.5, 0.6667, 0.0723], ["C", 0.5, 0.1667, 0.0723], ["C", 0.6667, 0.5, 0.0723], ["C", 0.8333, 0.8333, 0.0723], ["C", 0.6667, 1.0, 0.0723], ["C", 0.8333, 0.3333, 0.0723], ["C", 0.0, 0.6667, 0.0723], ["C", 0.0, 0.1667, 0.0723], ["Si", 0.1667, 0.5, 0.1159], ["Si", 0.3333, 0.8333, 0.1159], ["Si", 0.1667, 1.0, 0.1159], ["Si", 0.3333, 0.3333, 0.1159], ["Si", 0.5, 0.6667, 0.1159], ["Si", 0.5, 0.1667, 0.1159], ["Si", 0.6667, 0.5, 0.1159], ["Si", 0.8333, 0.8333, 0.1159], ["Si", 0.6667, 1.0, 0.1159], ["Si", 0.8333, 0.3333, 0.1159], ["Si", 0.0, 0.6667, 0.1159], ["Si", 0.0, 0.1667, 0.1159], ["C", 0.1667, 0.6667, 0.1304], ["C", 0.3333, 0.0, 0.1304], ["C", 0.1667, 0.1667, 0.1304], ["C", 0.3333, 0.5, 0.1304], ["C", 0.5, 0.8333, 0.1304], ["C", 0.5, 0.3333, 0.1304], ["C", 0.6667, 0.6667, 0.1304], ["C", 0.8333, 0.0, 0.1304], ["C", 0.6667, 0.1667, 0.1304], ["C", 0.8333, 0.5, 0.1304], ["C", 0.0, 0.8333, 0.1304], ["C", 0.0, 0.3333, 0.1304], ["Si", 0.1667, 0.6667, 0.1738], ["Si", 0.3333, 0.0, 0.1738], ["Si", 0.1667, 0.1667, 0.1738], ["Si", 0.3333, 0.5, 0.1738], ["Si", 0.5, 0.8333, 0.1738], ["Si", 0.5, 0.3333, 0.1738], ["Si", 0.6667, 0.6667, 0.1738], ["Si", 0.8333, 0.0, 0.1738], ["Si", 0.6667, 0.1667, 0.1738], ["Si", 0.8333, 0.5, 0.1738], ["Si", 0.0, 0.8333, 0.1738], ["Si", 0.0, 0.3333, 0.1738], ["C", 1.0, 0.5, 0.1882], ["C", 0.1667, 0.8333, 0.1882], ["C", 0.0, 0.0, 0.1882], ["C", 0.1667, 0.3333, 0.1882], ["C", 0.3333, 0.6667, 0.1882], ["C", 0.3333, 0.1667, 0.1882], ["C", 0.5, 0.5, 0.1882], ["C", 0.6667, 0.8333, 0.1882], ["C", 0.5, 1.0, 0.1882], ["C", 0.6667, 0.3333, 0.1882], ["C", 0.8333, 0.6667, 0.1882], ["C", 0.8333, 0.1667, 0.1882], ["Si", 1.0, 0.5, 0.2318], ["Si", 0.1667, 0.8333, 0.2318], ["Si", 0.0, 0.0, 0.2318], ["Si", 0.1667, 0.3333, 0.2318], ["Si", 0.3333, 0.6667, 0.2318], ["Si", 0.3333, 0.1667, 0.2318], ["Si", 0.5, 0.5, 0.2318], ["Si", 0.6667, 0.8333, 0.2318], ["Si", 0.5, 1.0, 0.2318], ["Si", 0.6667, 0.3333, 0.2318], ["Si", 0.8333, 0.6667, 0.2318], ["Si", 0.8333, 0.1667, 0.2318], ["C", 0.1667, 0.6667, 0.2463], ["C", 0.3333, 0.0, 0.2463], ["C", 0.1667, 0.1667, 0.2463], ["C", 0.3333, 0.5, 0.2463], ["C", 0.5, 0.8333, 0.2463], ["C", 0.5, 0.3333, 0.2463], ["C", 0.6667, 0.6667, 0.2463], ["C", 0.8333, 0.0, 0.2463], ["C", 0.6667, 0.1667, 0.2463], ["C", 0.8333, 0.5, 0.2463], ["C", 0.0, 0.8333, 0.2463], ["C", 0.0, 0.3333, 0.2463], ["H", 0.1667, 0.6667, 0.2709], ["H", 0.3333, 0.0, 0.2709], ["H", 0.1667, 0.1667, 0.2709], ["H", 0.3333, 0.5, 0.2709], ["H", 0.5, 0.8333, 0.2709], ["H", 0.5, 0.3333, 0.2709], ["H", 0.6667, 0.6667, 0.2709], ["H", 0.8333, 0.0, 0.2709], ["H", 0.6667, 0.1667, 0.2709], ["H", 0.8333, 0.5, 0.2709], ["H", 0.0, 0.8333, 0.2709], ["H", 0.0, 0.3333, 0.2709], ["O", 0.9898, 0.0164, 0.9616], ["O", 0.7439, 0.5404, 0.7213], ["Sc", 0.504, 0.125, 0.8761], ["O", 0.8354, 0.6769, 0.6672], ["O", 0.8347, 0.8422, 0.7201], ["O", 0.8875, 0.2514, 0.853], ["Ta", 0.9799, 0.569, 0.81], ["O", 0.6966, 0.6994, 0.8483], ["Ta", 0.9935, 0.7441, 0.9281], ["O", 0.2866, 0.2891, 0.7304], ["O", 0.5399, 0.5865, 0.7346], ["O", 0.1376, 0.1695, 0.908], ["O", 0.9758, 0.9623, 0.8626], ["Ta", 0.1808, 0.6307, 0.7048], ["O", 0.1196, 0.5119, 0.8618], ["O", 0.6442, 0.3797, 0.7786], ["O", 0.5022, 0.0102, 0.6683], ["O", 0.5524, 0.0245, 0.906], ["O", 0.1625, 0.0098, 0.7148], ["O", 0.3339, 0.6731, 0.9633], ["O", 0.1314, 0.8117, 0.9613], ["O", 0.1747, 0.6519, 0.7924], ["O", 0.6629, 0.3262, 0.9623], ["Ta", 0.3396, 0.3627, 0.8202], ["Sc", 0.889, 0.2708, 0.7521], ["O", 0.3544, 0.9913, 0.7909], ["O", 0.4589, 0.8151, 0.7893], ["O", 0.8329, 0.7522, 0.9047], ["O", 0.3713, 0.1864, 0.8945], ["O", 0.1026, 0.7482, 0.8347], ["Ta", 0.1862, 0.0567, 0.8743], ["O", 0.3179, 0.8168, 0.7203], ["O", 0.7466, 0.2822, 0.7261], ["Sc", 0.6791, 0.185, 0.9374], ["O", 0.9861, 0.142, 0.7221], ["O", 0.5202, 0.0062, 0.963], ["O", 0.891, 0.6337, 0.7849], ["O", 0.8319, 0.1639, 0.6677], ["O", 0.9992, 0.009, 0.6688], ["Sc", 0.2521, 0.0661, 0.7589], ["O", 0.1692, 0.8406, 0.6681], ["O", 0.9794, 0.3277, 0.9138], ["O", 0.8539, 0.5007, 0.8483], ["O", 0.7143, 0.3105, 0.8938], ["Ta", 0.5312, 0.2183, 0.8], ["O", 0.3968, 0.7764, 0.8464], ["Ta", 0.7802, 0.8682, 0.8752], ["Ta", 0.7789, 0.1436, 0.8192], ["Ta", 0.3087, 0.6021, 0.876], ["O", 0.6686, 0.8243, 0.6686], ["O", 0.5853, 0.7645, 0.8999], ["O", 0.3085, 0.0018, 0.8511], ["O", 0.5041, 0.5055, 0.6679], ["O", 0.2928, 0.714, 0.9076], ["O", 0.4309, 0.0897, 0.7365], ["Sc", 0.5027, 0.9546, 0.7538], ["O", 0.8319, 0.6755, 0.9604], ["O", 0.1644, 0.3145, 0.6682], ["O", 0.8349, 0.1654, 0.9624], ["O", 0.1512, 0.3309, 0.9609], ["Sc", 0.6634, 0.5053, 0.8649], ["O", 0.4956, 0.5343, 0.7898], ["O", 0.9063, 0.3657, 0.7965], ["O", 0.6416, 0.8164, 0.961], ["O", 0.1204, 0.8977, 0.9033], ["O", 0.716, 0.9564, 0.838], ["Sc", 0.6953, 0.5811, 0.7655], ["O", 0.703, 0.9891, 0.737], ["Sc", 0.3659, 0.3286, 0.9271], ["O", 0.012, 0.4387, 0.723], ["O", 0.2105, 0.2134, 0.8448], ["Sc", 0.3523, 0.0052, 0.6951], ["Sc", 0.5566, 0.735, 0.816], ["O", 0.2254, 0.3844, 0.7887], ["Ta", 0.2899, 0.8214, 0.8174], ["O", 0.0049, 0.5139, 0.6686], ["Sc", 0.7911, 0.0042, 0.695], ["Ta", 0.8394, 0.4485, 0.7027], ["Ta", 0.3556, 0.4676, 0.7529], ["Sc", 0.9962, 0.8203, 0.6964], ["O", 0.4913, 0.4966, 0.9614], ["O", 0.3585, 0.2334, 0.7883], ["O", 0.883, 0.1113, 0.7857], ["Ta", 0.9122, 0.4043, 0.8814], ["O", 0.7046, 0.3606, 0.6686], ["O", 0.2981, 0.6479, 0.6691], ["O", 0.021, 0.6659, 0.7149], ["O", 0.4037, 0.5362, 0.8443], ["O", 0.5167, 0.3446, 0.8349], ["Sc", 0.1645, 0.5216, 0.9379], ["Ta", 0.1519, 0.1772, 0.6975], ["O", 0.3319, 0.1884, 0.9609], ["O", 0.7307, 0.7905, 0.783], ["Ta", 0.9858, 0.1522, 0.9324], ["O", 0.6479, 0.1306, 0.7829], ["O", 0.9823, 0.5855, 0.9076], ["Ta", 0.8598, 0.9471, 0.7597], ["O", 0.3104, 0.1607, 0.6691], ["O", 0.2748, 0.5587, 0.7327], ["O", 0.5662, 0.48, 0.9036], ["O", 0.6151, 0.166, 0.8357], ["Sc", 0.6443, 0.6524, 0.9329], ["O", 0.039, 0.9733, 0.7698], ["Sc", 0.6533, 0.643, 0.6948], ["O", 0.8357, 0.0278, 0.9063], ["O", 0.2933, 0.4687, 0.9063], ["O", 0.0083, 0.5073, 0.9638], ["Sc", 0.487, 0.842, 0.9318]]}, "structure_after_r2scan": {"lattice_angstrom": [[9.228, 5.328, 0.0], [-9.228, 5.328, 0.0], [0.0, 0.0, 43.456]], "sites_fractional": [["Si", 0.0022, 0.5021, 0.6304], ["Si", 0.1701, 0.8347, 0.63], ["Si", 0.0008, 0.0012, 0.6301], ["Si", 0.1676, 0.3318, 0.6305], ["Si", 0.3292, 0.6633, 0.6316], ["Si", 0.3333, 0.1666, 0.6309], ["Si", 0.5009, 0.4989, 0.6311], ["Si", 0.6659, 0.8293, 0.6309], ["Si", 0.5036, 0.0018, 0.6311], ["Si", 0.6737, 0.3361, 0.6312], ["Si", 0.8347, 0.6672, 0.6294], ["Si", 0.8339, 0.167, 0.631], ["C", 0.1675, 0.6675, 0.6159], ["C", 0.3357, 0.0016, 0.6163], ["C", 0.1673, 0.1664, 0.6159], ["C", 0.3335, 0.4991, 0.6169], ["C", 0.499, 0.8309, 0.6176], ["C", 0.5023, 0.3322, 0.6175], ["C", 0.6671, 0.6653, 0.6158], ["C", 0.8329, 0.9986, 0.6165], ["C", 0.669, 0.168, 0.6163], ["C", 0.8364, 0.5019, 0.6157], ["C", 0.0023, 0.8351, 0.6164], ["C", 0.0019, 0.3342, 0.6169], ["Si", 0.1668, 0.6667, 0.5726], ["Si", 0.3339, 0.0005, 0.5728], ["Si", 0.1667, 0.1665, 0.5725], ["Si", 0.3332, 0.4999, 0.5731], ["Si", 0.4995, 0.8325, 0.5733], ["Si", 0.5005, 0.3328, 0.5733], ["Si", 0.6665, 0.6663, 0.5726], ["Si", 0.833, 0.9995, 0.5729], ["Si", 0.6669, 0.167, 0.573], ["Si", 0.8338, 0.5001, 0.5725], ["Si", 0.0004, 0.8338, 0.5726], ["Si", 0.0003, 0.3335, 0.573], ["C", 0.1667, 0.5, 0.5583], ["C", 0.3333, 0.8333, 0.5583], ["C", 0.1667, 1.0, 0.5583], ["C", 0.3333, 0.3333, 0.5583], ["C", 0.5, 0.6667, 0.5583], ["C", 0.5, 0.1667, 0.5583], ["C", 0.6667, 0.5, 0.5583], ["C", 0.8333, 0.8333, 0.5583], ["C", 0.6667, 1.0, 0.5583], ["C", 0.8333, 0.3333, 0.5583], ["C", 0.0, 0.6667, 0.5583], ["C", 0.0, 0.1667, 0.5583], ["Si", 0.1667, 0.5, 0.5147], ["Si", 0.3333, 0.8333, 0.5147], ["Si", 0.1667, 1.0, 0.5147], ["Si", 0.3333, 0.3333, 0.5147], ["Si", 0.5, 0.6667, 0.5147], ["Si", 0.5, 0.1667, 0.5147], ["Si", 0.6667, 0.5, 0.5147], ["Si", 0.8333, 0.8333, 0.5147], ["Si", 0.6667, 1.0, 0.5147], ["Si", 0.8333, 0.3333, 0.5147], ["Si", 0.0, 0.6667, 0.5147], ["Si", 0.0, 0.1667, 0.5147], ["C", 0.1667, 0.6667, 0.5002], ["C", 0.3333, 0.0, 0.5002], ["C", 0.1667, 0.1667, 0.5002], ["C", 0.3333, 0.5, 0.5002], ["C", 0.5, 0.8333, 0.5002], ["C", 0.5, 0.3333, 0.5002], ["C", 0.6667, 0.6667, 0.5002], ["C", 0.8333, 0.0, 0.5002], ["C", 0.6667, 0.1667, 0.5002], ["C", 0.8333, 0.5, 0.5002], ["C", 0.0, 0.8333, 0.5002], ["C", 0.0, 0.3333, 0.5002], ["Si", 0.1667, 0.6667, 0.4568], ["Si", 0.3333, 0.0, 0.4568], ["Si", 0.1667, 0.1667, 0.4568], ["Si", 0.3333, 0.5, 0.4568], ["Si", 0.5, 0.8333, 0.4568], ["Si", 0.5, 0.3333, 0.4568], ["Si", 0.6667, 0.6667, 0.4568], ["Si", 0.8333, 0.0, 0.4568], ["Si", 0.6667, 0.1667, 0.4568], ["Si", 0.8333, 0.5, 0.4568], ["Si", 0.0, 0.8333, 0.4568], ["Si", 0.0, 0.3333, 0.4568], ["C", 1.0, 0.5, 0.4424], ["C", 0.1667, 0.8333, 0.4424], ["C", 0.0, 0.0, 0.4424], ["C", 0.1667, 0.3333, 0.4424], ["C", 0.3333, 0.6667, 0.4424], ["C", 0.3333, 0.1667, 0.4424], ["C", 0.5, 0.5, 0.4424], ["C", 0.6667, 0.8333, 0.4424], ["C", 0.5, 1.0, 0.4424], ["C", 0.6667, 0.3333, 0.4424], ["C", 0.8333, 0.6667, 0.4424], ["C", 0.8333, 0.1667, 0.4424], ["Si", 1.0, 0.5, 0.3989], ["Si", 0.1667, 0.8333, 0.3989], ["Si", 0.0, 0.0, 0.3989], ["Si", 0.1667, 0.3333, 0.3989], ["Si", 0.3333, 0.6667, 0.3989], ["Si", 0.3333, 0.1667, 0.3989], ["Si", 0.5, 0.5, 0.3989], ["Si", 0.6667, 0.8333, 0.3989], ["Si", 0.5, 1.0, 0.3989], ["Si", 0.6667, 0.3333, 0.3989], ["Si", 0.8333, 0.6667, 0.3989], ["Si", 0.8333, 0.1667, 0.3989], ["C", 0.1667, 0.6667, 0.3843], ["C", 0.3333, 0.0, 0.3843], ["C", 0.1667, 0.1667, 0.3843], ["C", 0.3333, 0.5, 0.3843], ["C", 0.5, 0.8333, 0.3843], ["C", 0.5, 0.3333, 0.3843], ["C", 0.6667, 0.6667, 0.3843], ["C", 0.8333, 0.0, 0.3843], ["C", 0.6667, 0.1667, 0.3843], ["C", 0.8333, 0.5, 0.3843], ["C", 0.0, 0.8333, 0.3843], ["C", 0.0, 0.3333, 0.3843], ["H", 0.1667, 0.6667, 0.3597], ["H", 0.3333, 0.0, 0.3597], ["H", 0.1667, 0.1667, 0.3597], ["H", 0.3333, 0.5, 0.3597], ["H", 0.5, 0.8333, 0.3597], ["H", 0.5, 0.3333, 0.3597], ["H", 0.6667, 0.6667, 0.3597], ["H", 0.8333, 0.0, 0.3597], ["H", 0.6667, 0.1667, 0.3597], ["H", 0.8333, 0.5, 0.3597], ["H", 0.0, 0.8333, 0.3597], ["H", 0.0, 0.3333, 0.3597], ["Si", 0.9994, 0.5001, 0.0009], ["Si", 0.1626, 0.8304, 0.9997], ["Si", 0.998, 0.0014, 0.0002], ["Si", 0.1628, 0.3315, 0.9998], ["Si", 0.3325, 0.668, 0.0011], ["Si", 0.3327, 0.1692, 0.9985], ["Si", 0.4972, 0.4969, 0.9997], ["Si", 0.6612, 0.83, 0.9988], ["Si", 0.5025, 0.0027, 0.0002], ["Si", 0.6655, 0.3335, 0.9996], ["Si", 0.8325, 0.6668, 0.9996], ["Si", 0.8323, 0.1653, 0.0008], ["C", 0.1659, 0.6674, 0.0152], ["C", 0.3315, 0.9996, 0.0126], ["C", 0.165, 0.1666, 0.0142], ["C", 0.3309, 0.4985, 0.0139], ["C", 0.4994, 0.834, 0.0146], ["C", 0.4992, 0.3329, 0.0144], ["C", 0.6651, 0.6655, 0.0135], ["C", 0.8294, 0.9968, 0.0139], ["C", 0.6677, 0.1683, 0.0148], ["C", 0.8325, 0.5013, 0.014], ["C", 0.9981, 0.8343, 0.0138], ["C", 0.9982, 0.3321, 0.0148], ["Si", 0.1667, 0.6671, 0.0581], ["Si", 0.3329, 0.9998, 0.0571], ["Si", 0.1665, 0.1668, 0.0577], ["Si", 0.3326, 0.4991, 0.0577], ["Si", 0.5001, 0.8336, 0.0579], ["Si", 0.4998, 0.3332, 0.0576], ["Si", 0.6664, 0.6663, 0.0575], ["Si", 0.8321, 0.999, 0.0577], ["Si", 0.667, 0.1671, 0.058], ["Si", 0.8328, 0.5002, 0.0577], ["Si", 0.9996, 0.8335, 0.0577], ["Si", 0.9997, 0.3329, 0.058], ["C", 0.1667, 0.5, 0.0723], ["C", 0.3333, 0.8333, 0.0723], ["C", 0.1667, 1.0, 0.0723], ["C", 0.3333, 0.3333, 0.0723], ["C", 0.5, 0.6667, 0.0723], ["C", 0.5, 0.1667, 0.0723], ["C", 0.6667, 0.5, 0.0723], ["C", 0.8333, 0.8333, 0.0723], ["C", 0.6667, 1.0, 0.0723], ["C", 0.8333, 0.3333, 0.0723], ["C", 0.0, 0.6667, 0.0723], ["C", 0.0, 0.1667, 0.0723], ["Si", 0.1667, 0.5, 0.1159], ["Si", 0.3333, 0.8333, 0.1159], ["Si", 0.1667, 1.0, 0.1159], ["Si", 0.3333, 0.3333, 0.1159], ["Si", 0.5, 0.6667, 0.1159], ["Si", 0.5, 0.1667, 0.1159], ["Si", 0.6667, 0.5, 0.1159], ["Si", 0.8333, 0.8333, 0.1159], ["Si", 0.6667, 1.0, 0.1159], ["Si", 0.8333, 0.3333, 0.1159], ["Si", 0.0, 0.6667, 0.1159], ["Si", 0.0, 0.1667, 0.1159], ["C", 0.1667, 0.6667, 0.1304], ["C", 0.3333, 0.0, 0.1304], ["C", 0.1667, 0.1667, 0.1304], ["C", 0.3333, 0.5, 0.1304], ["C", 0.5, 0.8333, 0.1304], ["C", 0.5, 0.3333, 0.1304], ["C", 0.6667, 0.6667, 0.1304], ["C", 0.8333, 0.0, 0.1304], ["C", 0.6667, 0.1667, 0.1304], ["C", 0.8333, 0.5, 0.1304], ["C", 0.0, 0.8333, 0.1304], ["C", 0.0, 0.3333, 0.1304], ["Si", 0.1667, 0.6667, 0.1738], ["Si", 0.3333, 0.0, 0.1738], ["Si", 0.1667, 0.1667, 0.1738], ["Si", 0.3333, 0.5, 0.1738], ["Si", 0.5, 0.8333, 0.1738], ["Si", 0.5, 0.3333, 0.1738], ["Si", 0.6667, 0.6667, 0.1738], ["Si", 0.8333, 0.0, 0.1738], ["Si", 0.6667, 0.1667, 0.1738], ["Si", 0.8333, 0.5, 0.1738], ["Si", 0.0, 0.8333, 0.1738], ["Si", 0.0, 0.3333, 0.1738], ["C", 1.0, 0.5, 0.1882], ["C", 0.1667, 0.8333, 0.1882], ["C", 0.0, 0.0, 0.1882], ["C", 0.1667, 0.3333, 0.1882], ["C", 0.3333, 0.6667, 0.1882], ["C", 0.3333, 0.1667, 0.1882], ["C", 0.5, 0.5, 0.1882], ["C", 0.6667, 0.8333, 0.1882], ["C", 0.5, 1.0, 0.1882], ["C", 0.6667, 0.3333, 0.1882], ["C", 0.8333, 0.6667, 0.1882], ["C", 0.8333, 0.1667, 0.1882], ["Si", 1.0, 0.5, 0.2318], ["Si", 0.1667, 0.8333, 0.2318], ["Si", 0.0, 0.0, 0.2318], ["Si", 0.1667, 0.3333, 0.2318], ["Si", 0.3333, 0.6667, 0.2318], ["Si", 0.3333, 0.1667, 0.2318], ["Si", 0.5, 0.5, 0.2318], ["Si", 0.6667, 0.8333, 0.2318], ["Si", 0.5, 1.0, 0.2318], ["Si", 0.6667, 0.3333, 0.2318], ["Si", 0.8333, 0.6667, 0.2318], ["Si", 0.8333, 0.1667, 0.2318], ["C", 0.1667, 0.6667, 0.2463], ["C", 0.3333, 0.0, 0.2463], ["C", 0.1667, 0.1667, 0.2463], ["C", 0.3333, 0.5, 0.2463], ["C", 0.5, 0.8333, 0.2463], ["C", 0.5, 0.3333, 0.2463], ["C", 0.6667, 0.6667, 0.2463], ["C", 0.8333, 0.0, 0.2463], ["C", 0.6667, 0.1667, 0.2463], ["C", 0.8333, 0.5, 0.2463], ["C", 0.0, 0.8333, 0.2463], ["C", 0.0, 0.3333, 0.2463], ["H", 0.1667, 0.6667, 0.2709], ["H", 0.3333, 0.0, 0.2709], ["H", 0.1667, 0.1667, 0.2709], ["H", 0.3333, 0.5, 0.2709], ["H", 0.5, 0.8333, 0.2709], ["H", 0.5, 0.3333, 0.2709], ["H", 0.6667, 0.6667, 0.2709], ["H", 0.8333, 0.0, 0.2709], ["H", 0.6667, 0.1667, 0.2709], ["H", 0.8333, 0.5, 0.2709], ["H", 0.0, 0.8333, 0.2709], ["H", 0.0, 0.3333, 0.2709], ["O", 0.9939, 0.014, 0.962], ["O", 0.7458, 0.5294, 0.721], ["Sc", 0.5278, 0.1335, 0.8764], ["O", 0.8386, 0.6743, 0.6674], ["O", 0.842, 0.8347, 0.72], ["O", 0.9076, 0.249, 0.8519], ["Ta", 0.991, 0.5586, 0.8072], ["O", 0.7086, 0.6894, 0.8489], ["Ta", 0.9994, 0.7389, 0.9288], ["O", 0.2982, 0.2921, 0.7303], ["O", 0.5483, 0.5832, 0.7355], ["O", 0.1482, 0.1695, 0.909], ["O", 0.9968, 0.9528, 0.8599], ["Ta", 0.1826, 0.6234, 0.7046], ["O", 0.144, 0.5144, 0.8668], ["O", 0.6531, 0.3673, 0.7791], ["O", 0.5039, 0.0068, 0.6683], ["O", 0.5767, 0.033, 0.9063], ["O", 0.1719, 0.007, 0.7154], ["O", 0.3331, 0.672, 0.9634], ["O", 0.1351, 0.809, 0.9619], ["O", 0.1849, 0.622, 0.7904], ["O", 0.6683, 0.3288, 0.9623], ["Ta", 0.3545, 0.3555, 0.8216], ["Sc", 0.8927, 0.255, 0.7502], ["O", 0.368, 0.9741, 0.7909], ["O", 0.4698, 0.7922, 0.7862], ["O", 0.8375, 0.7432, 0.9041], ["O", 0.3891, 0.1846, 0.8974], ["O", 0.1224, 0.7423, 0.8297], ["Ta", 0.2105, 0.0585, 0.8763], ["O", 0.3182, 0.809, 0.7206], ["O", 0.7497, 0.2715, 0.7255], ["Sc", 0.7003, 0.2024, 0.936], ["O", 0.9971, 0.1361, 0.7228], ["O", 0.5254, 0.0122, 0.9629], ["O", 0.9036, 0.6233, 0.7817], ["O", 0.8349, 0.1615, 0.6682], ["O", 0.0037, 0.0066, 0.6693], ["Sc", 0.2597, 0.0504, 0.7603], ["O", 0.1735, 0.8389, 0.668], ["O", 0.9747, 0.3159, 0.914], ["O", 0.8776, 0.4989, 0.8459], ["O", 0.7294, 0.3258, 0.8914], ["Ta", 0.5414, 0.2059, 0.8004], ["O", 0.4147, 0.7673, 0.8445], ["Ta", 0.8108, 0.8694, 0.8723], ["Ta", 0.7963, 0.1405, 0.8185], ["Ta", 0.3614, 0.6208, 0.8813], ["O", 0.6729, 0.8219, 0.669], ["O", 0.5618, 0.7407, 0.8989], ["O", 0.328, 0.008, 0.8533], ["O", 0.5063, 0.5032, 0.6682], ["O", 0.3043, 0.7211, 0.9079], ["O", 0.4389, 0.0805, 0.7373], ["Sc", 0.5165, 0.9477, 0.7528], ["O", 0.8355, 0.6752, 0.9606], ["O", 0.1682, 0.312, 0.6688], ["O", 0.8382, 0.1615, 0.9623], ["O", 0.1501, 0.3276, 0.961], ["Sc", 0.6815, 0.4913, 0.8681], ["O", 0.509, 0.5222, 0.7906], ["O", 0.9135, 0.3517, 0.7952], ["O", 0.6439, 0.8148, 0.9607], ["O", 0.1263, 0.8962, 0.9046], ["O", 0.7375, 0.9522, 0.8377], ["Sc", 0.7022, 0.5686, 0.7651], ["O", 0.717, 0.9859, 0.7366], ["Sc", 0.374, 0.3263, 0.9287], ["O", 0.0146, 0.4298, 0.7225], ["O", 0.2256, 0.2114, 0.8472], ["Sc", 0.3567, 0.0002, 0.6953], ["Sc", 0.572, 0.7199, 0.8161], ["O", 0.2396, 0.3744, 0.7895], ["Ta", 0.3065, 0.7951, 0.8135], ["O", 0.0064, 0.5097, 0.6685], ["Sc", 0.805, 0.0016, 0.6941], ["Ta", 0.8408, 0.4387, 0.7022], ["Ta", 0.3628, 0.467, 0.7536], ["Sc", 0.0033, 0.8168, 0.6959], ["O", 0.4973, 0.4963, 0.9618], ["O", 0.3651, 0.2138, 0.7905], ["O", 0.8951, 0.1017, 0.7849], ["Ta", 0.9468, 0.4119, 0.8787], ["O", 0.7049, 0.3552, 0.6685], ["O", 0.3009, 0.6452, 0.6692], ["O", 0.0233, 0.6589, 0.7148], ["O", 0.4144, 0.527, 0.8453], ["O", 0.5308, 0.3343, 0.8361], ["Sc", 0.1657, 0.5227, 0.9372], ["Ta", 0.1651, 0.1774, 0.6977], ["O", 0.3332, 0.1852, 0.9618], ["O", 0.7428, 0.7797, 0.7828], ["Ta", 0.993, 0.1481, 0.9326], ["O", 0.6565, 0.1165, 0.7828], ["O", 0.9953, 0.5842, 0.908], ["Ta", 0.871, 0.9378, 0.7596], ["O", 0.3146, 0.1578, 0.6693], ["O", 0.2776, 0.552, 0.7327], ["O", 0.5725, 0.4777, 0.9043], ["O", 0.6339, 0.1603, 0.8354], ["Sc", 0.6487, 0.6498, 0.9333], ["O", 0.0469, 0.9582, 0.77], ["Sc", 0.6568, 0.6386, 0.6948], ["O", 0.8483, 0.0107, 0.9055], ["O", 0.3053, 0.4704, 0.9095], ["O", 0.0103, 0.5052, 0.9639], ["Sc", 0.4938, 0.8502, 0.9336]]}, "definitions": "The barrier for holes is the channel's valence edge less the insulator's, and that for electrons is the insulator's conduction edge less the channel's. By our own rule, the glass's valence edge passes over one filled level for every 20 anions, which in oxides usually puts it 0.2 to 0.7 eV under the highest, and with nitrogen can put it further. Its conduction edge passes over up to as many empty levels that are spread over fewer than ten atoms.", "run_times": ["r²SCAN and HSE06 on the channel's crystal (8 atoms): 8 s on 16 vCPUs (Intel Xeon).", "melt, quench and vibrations of the glass with PET-MAD, 6 runs (102 atoms): 1,487 to 1,581 s each on 4 vCPUs (AMD EPYC).", "r²SCAN relaxation of the glass in the DFT code, 6 runs (102 atoms): 207 to 460 s each on 16 vCPUs (AMD EPYC).", "levels of the glass in the DFT code, once with HSE06 and twice with dielectric-dependent PBE0, 6 runs (102 atoms): 228 to 411 s each on 16 vCPUs (AMD EPYC).", "melt and quench of the insulator on the channel with PET-MAD, 10 runs (276 atoms): 1,084 to 2,004 s each on 16 vCPUs (AMD EPYC).", "r²SCAN relaxation of the stack in the DFT code, 10 runs (372 atoms): 209 to 361 s each on 16 vCPUs (AMD EPYC)."]}